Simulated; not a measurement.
{"formula": "LiAuCm4O8", "space_group": "Cmmm", "property": "electric field gradients and quadrupole couplings", "method": {"name": "r²SCAN", "program": "dft", "known_error": "These runs use the DFT code's usual PAW data, as the ground state did."}, "notes": ["The gradients are for atoms at rest. Vzz is the tensor's principal value of largest size. A coupling is the size of eQVzz/h, for the isotope's tabulated quadrupole moment Q (Stone, IAEA, INDC(NDS)-0833, 2021). A site's number counts its element's sites in the structure's order.", "Spin–orbit coupling is left out, which can move the gradients at and beside Au and Cm. In our tests it moved some heavy elements' by next to nothing, and Bi's in Bi₂Se₃ by over half.", "The gradients are those of the magnetic state, whose order, uneven filling of the orbitals or slight distortion can give a site a gradient or an asymmetry that the structure's symmetry forbids. Where it makes a site's atoms differ, the largest is given. An NQR line leaves out the hyperfine field of that order, which would split it.", "The remaining notes are on the crystal's structure and ground state.", "Nearly all the compounds of Cm from which the hull is built are copies of like elements' compounds, so a missing competing phase is likelier than usual.", "The gap in r²SCAN is typically 20 to 30% too narrow, by our tests.", "With spin–orbit coupling a gap in r²SCAN is usually too narrow, so it needn't be nearer the real one than the gap without.", "r²SCAN can choose the wrong magnetic order, or give one to a crystal that really has none."], "caution": "Some of these results are doubtful; see the notes after them.", "values": {"sites": {"Li": {"Vzz_1e21_V_per_m2": 0.33, "asymmetry": 0.0, "isotope": "7Li", "quadrupole_coupling_size_MHz": 0.316, "highest_NQR_line_MHz": 0.158}, "Au": {"Vzz_1e21_V_per_m2": 24.4, "asymmetry": 0.0, "Vzz_axis": "along b", "isotope": "197Au", "quadrupole_coupling_size_MHz": 322, "highest_NQR_line_MHz": 161}, "Cm1": {"Vzz_1e21_V_per_m2": null}, "Cm2": {"Vzz_1e21_V_per_m2": null}, "O1": {"Vzz_1e21_V_per_m2": 0.27, "asymmetry": 0.07, "isotope": "17O", "quadrupole_coupling_size_MHz": 0.167, "highest_NQR_line_MHz": 0.05}, "O2": {"Vzz_1e21_V_per_m2": 12.7, "asymmetry": 0.09, "isotope": "17O", "quadrupole_coupling_size_MHz": 7.86, "highest_NQR_line_MHz": 2.35}}}, "structure": {"cell": {"a": 5.638, "b": 12.073, "c": 5.638}, "sites": [["Li", "2a", 0, 0, 0], ["Au", "2c", 0.5, 0, 0.5], ["Cm", "4i", 0, 0.3502, 0], ["Cm", "4j", 0, 0.1503, 0.5], ["O", "8m", 0.25, 0.25, 0.2494], ["O", "8o", 0.2493, 0, 0.2495]], "relaxed_in": "r²SCAN", "starting_structure": "a guess, made by putting other elements into another crystal's structure, with its cell estimated from like compounds, by learned potentials and a fit to DFT's volumes"}, "ground_state": {"method": "r²SCAN", "program": "dft", "energy_above_hull_meV_per_atom": 10, "magnetic_order": "antiferromagnetic"}, "notes_on_the_results": {"notes": ["In 10²¹ V/m², Vzz comes out as +10.8 (asymmetry 0.22) at Cm1 and +11.3 (asymmetry 0.21) at Cm2. That isn't given as a value, since the f shell may be partly filled, and this calculation can't be relied on for which of its orbitals are filled.", "By Löwdin's projections in the DFT code, Au's d orbitals hold 9.00 electrons, and dxy + dx²−y² − (dxz + dyz)/2 − dz² is −0.61, with z along the axis of Vzz. These counts move charge from anions to cations, so they compare only between sites with like neighbours, and to about 0.03 electron. A positive imbalance makes Vzz more positive, but uneven p orbitals, which aren't counted, often outweigh it.", "The gradient at Au is less sure than the known error says. Those of linear gold(I) were 11 to 38% too small, and those of square-planar gold(III) up to 1.9 mm/s off, most of all where the measured one is near zero."]}, "run_times": {"this_property": ["r²SCAN single point with electric field gradients (14 atoms, 200 k-points, spin-polarised): 2.9 min on 4 vCPUs (Intel Xeon).", "r²SCAN single point (14 atoms, 200 k-points, spin-polarised): 65 s on 16 vCPUs (Intel Xeon).", "Together these used 29 vCPU-minutes."]}}